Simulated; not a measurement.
{"formula": "MgCd2Te3", "space_group": "Cc", "property": "point defect", "of": {"defect": "interstitial H"}, "method": {"name": "HSE06 supercell at one k-point, with the atoms held where r²SCAN+rVV10 left them after a search in PBEsol, and corrected for its size", "program": "VASP 6.6.1, with our DFT code for the band gap and the permittivities, and pydefect 0.10.1 for the correction", "known_error": "Hydrogen's levels were 0.09 eV from measured ones on average in eight semiconductors."}, "notes": ["Charges from +1 to −1 were calculated, in a supercell of 48 atoms whose images lie 12.1 Å apart. There, at one mean-value k-point, away from Γ, VASP relaxed eleven defect structures with PBEsol, and then, with r²SCAN+rVV10, the best at each charge that the defect held. A relaxation stops, often at its first step in the second functional, once it is predicted to gain under 4 meV more in the first or 8 meV in the second, and that gain is counted. One that runs out of steps may have up to 50 meV left. The size correction (after Kumagai and Oba) uses a static permittivity of 9.1 to 9.2 by axis.", "Only its likeliest places were calculated, so a lower one may have been missed. Only the nearest neighbours are listed, so longer bonds may be left out.", "The remaining notes are on the crystal's structure and ground state.", "The gap in r²SCAN+rVV10 is typically 20 to 30% too narrow, by our tests.", "With spin–orbit coupling a gap in r²SCAN+rVV10 is usually too narrow, so it needn't be nearer the real one than the gap without."], "structure": {"cell": {"a": 7.946, "b": 13.766, "c": 7.953, "beta": 109.47}, "sites": [["Mg", "4a", 0, 0.0829, 0], ["Cd", "4a", 0.0007, 0.2493, 0.5018], ["Cd", "4a", 0.0013, 0.4166, 0.0012], ["Te", "4a", 0.3715, 0.0836, 0.1244], ["Te", "4a", 0.3776, 0.2522, 0.6251], ["Te", "4a", 0.3784, 0.4189, 0.1291]], "relaxed_in": "r²SCAN+rVV10", "starting_structure": "a calculated one from the Alexandria database"}, "values": {"host_band_gap_eV": 2.15, "stable_charges": [1, -1], "transition_levels": [{"charges": "+1/-1", "above_valence_band_eV": 1.22, "below_conduction_band_eV": 0.92}]}, "ground_state": {"method": "r²SCAN+rVV10", "program": "our DFT code", "energy_above_hull_meV_per_atom": 2, "magnetic_order": "none"}, "notes_on_the_results": {"notes": ["VASP then ran HSE06 on four of the defect's structures and on the perfect cell, with the atoms held. Those are the states that were stable in r²SCAN or might become so, and the hybrid hasn't tested any other charge. The valence-band top is the perfect cell's highest level, moved by r²SCAN's step from its k-point to the true top, and the gap of 2.1 eV is HSE06's by our DFT code. These values leave out spin–orbit coupling, which narrows the ground state's gap by 0.26 eV.", "As the Fermi level rises through the gap, the defect's charge goes from +1 to −1. (+1/−1) lies 1.22 eV above the valence-band top and 0.92 eV below the conduction-band bottom. It takes more than one electron at once (negative U), and there the charge 0 lies 0.59 eV higher.", "Counting from the valence-band top, the study from r²SCAN+rVV10's energies, in the same gap, has (+1/−1) at 1.09 eV.", "At a charge of +1, it has 1 Te at 1.68 Å. At a charge of −1, it has 2 Mg at 1.90 Å, and 2 Mg atoms have moved 0.7 to 0.8 Å towards it."]}, "run_times": {"this_property": ["Our DFT code, r²SCAN single point, 2 runs (12 atoms): 16 s (3×3×3 k-mesh) and 43 s (96 k-points) on 4 vCPUs (Intel Xeon 6975P-C).", "Our DFT code, r²SCAN single point with band energies, 3 runs (12 atoms): from 18 s (3×3×3 k-mesh, bands at 5 k-points) to 40 s (3×3×3 k-mesh, bands at 80 k-points) on 4 vCPUs, summing to 88 s.", "Our DFT code, HSE06 single point (12 atoms, 3×3×3 k-mesh): 2.4 min on 16 vCPUs (AMD EPYC).", "Our DFT code, r²SCAN DFPT Γ-point phonons, permittivity and Born charges with their ground state (12 atoms, 36 k-points, 180-point k-mesh for the density and further k-points of its own for the field's response): 11 s on one H100 GPU.", "pydefect, finite-size charge corrections, 17 runs: 2 to 4 s each on 4 vCPUs (AMD EPYC), summing to 46 s.", "Its runs, timed or not, include those on the perfect crystal, and the semilocal search for the defect's structures."]}}